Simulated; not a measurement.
{"material": "Rh(111) on Ga₂O₃(100) (β-gallia structure)", "family": "metal films on oxides and halides", "design": {"metal": "Rh(111)", "substrate": "Ga2O3(100)"}, "interface": "Rh(111) on Ga₂O₃(100) (β-gallia structure)", "metal_structure": "fcc", "model": "A clean film on a clean face, at 0 K. It is strained to a common cell with at least six of its atoms to a layer, and never to a smaller one or a multiple of that, even where the two lattices match, so it usually meets the face at many different sites. The work of adhesion is the work to part them, or twice the metal's surface energy if that is less. The contact angle follows from it by the Young–Dupré equation.", "method": "r²SCAN+rVV10 with PAW at 450 eV, in the DFT code. The learned potential PET-MAD searched for the face's reconstruction and the film's placing, and DFT relaxed the lowest that it found, with the ceramic's lower half held and the film's outer layers rigid. There is no dipole correction. Each material's crystal and surface energy, and an insulator's band edges, were calculated once beforehand, and aren't among this design's timed runs.", "check_against_measurements": {"summary": "The work of adhesion was compared with published wetting, mostly read at second hand (Harding 1970, Ogino 1973, Li 1992, Gladkikh 2015, and others). Nearly all is of liquid drops, whose works were divided by 0.78, the median ratio of the liquids' measured tensions to the calculated surface energies. On 46 pairs, changes were 0.73 J/m² off, against 0.84 for predicting none, but changes of substrate alone were no better than predicting none, and Fe, Co and Ni on silica came out about 1 J/m² too low. So the least change is supported only for a change of metal. A single contact angle, fitted to all pairs, does better, at 0.60. Pairs that reacted in the laboratory were left out, though some are allowed here, such as Ti on MgO. The angle was not scored, and the height and the barrier are unchecked. Three pairs that were found later, on Y₂O₃ and BaTiO₃, were missed by 0.4 to 0.6 J/m², and leave those figures nearly as they are. Only 16 of the listed crystals were compared, so the rest are unchecked, as are films of Sb, Bi and compounds.", "properties": {"work of adhesion": {"bar": "missed, with an error in a change of 0.73 J/m² where at most 0.45 was allowed, and 73% of signs right where 80% were needed", "least_change_taken_as_resolved": "0.8 J/m²"}}, "failed": {"a work of adhesion's change between two substrates": "an error in a change of 0.68 J/m², against a bar of 0.45 and 0.60 for predicting no change"}}, "known_limit": "The work to part is the strained film's, while the metal's surface energy is the unstrained one. The contact angle, the cap on the work of adhesion and any interface energy therefore mix the two, and may be biased where the strain changes the film's area by over 5%, as it does in this cell. The size of that bias wasn't calculated.", "warnings": ["A barrier below about 1 eV may be no barrier at all, since r²SCAN's Fermi level stops near its own conduction edge, which lies up to 0.8 eV below HSE06's."], "work_of_adhesion_J_per_m2": 0.99, "work_to_part_J_per_m2": 0.99, "work_to_part_before_sides_relax_J_per_m2": 1.29, "work_to_part_by_PET_MAD_J_per_m2": 0.55, "given_back_as_sides_relax_J_per_m2": {"film": 0.07, "ceramic": 0.23}, "contact_angle_degrees": 129, "metal_surface_energy_J_per_m2": 2.67, "ceramic_surface_energy_mean_of_both_faces_J_per_m2": 0.88, "first_layer_above_highest_ceramic_atom_angstrom": 2.32, "first_layer_to_nearest_ceramic_atom": {"Rh–O": {"least_angstrom": 2.29, "mean_angstrom": 2.65, "film_atoms": 18, "film_atoms_near_the_least": 10, "near_means_within_angstrom": 0.35}, "Rh–Ga": {"least_angstrom": 2.51, "mean_angstrom": 3.06, "film_atoms": 18, "film_atoms_near_the_least": 5, "near_means_within_angstrom": 0.35}}, "in_the_top_angstrom_of_a_cell_of_the_bare_face": "2 O and 2 Ga", "area_angstrom2": 105.4, "film_principal_strains": [0.0042, -0.0615], "angle_as_laid_between_film_shortest_in_plane_bond_and_face_shortest_repeat_degrees": 28.6, "k_mesh": [3, 2, 1], "electron_barrier_with_HSE06_edges_eV": 0.8, "ceramic_HSE06_gap_on_its_mesh_eV": 4.26, "barrier_range_over_the_middle_atoms_eV": 0.54, "barrier_definition": "The bulk's HSE06 conduction edge, lined up on the electrostatic potential at the slab's middle atoms, less the slab's r²SCAN+rVV10 Fermi level. The range is the span of those atoms' line-ups. That span is between single sites of a thin, relaxed slab, and isn't the mean's error. In 173 test designs the innermost atoms alone moved the mean by at most about 0.25 eV.", "bulk_HSE06_and_r2SCAN_edges_seconds_on_16_CPUs": 66, "crystals": ["Ga₂O₃ is indexed in C2/m, with a = 12.210 Å, b = 3.032 Å, c = 5.794 Å, β = 103.8°, as DFT relaxed it."], "structure_relaxed_by_PET_MAD": {"cell_angstrom": [[-9.097, 0.0, 0.0], [-3.032, -11.588, 0.0], [0.0, 0.0, 30.025]], "elements": ["O", "O", "O", "O", "O", "O", "O", "O", "O", "O", "O", "O", "Ga", "Ga", "Ga", "Ga", "Ga", "Ga", "Ga", "Ga", "Ga", "Ga", "Ga", "Ga", "O", "O", "O", "O", "O", "O", "O", "O", "O", "O", "O", "O", "Ga", "Ga", "Ga", "Ga", "Ga", "Ga", "Ga", "Ga", "Ga", "Ga", "Ga", "Ga", "O", "O", "O", "O", "O", "O", "O", "O", "O", "O", "O", "O", "O", "O", "O", "O", "O", "O", "O", "O", "O", "O", "O", "O", "Ga", "Ga", "Ga", "Ga", "Ga", "Ga", "Ga", "Ga", "Ga", "Ga", "Ga", "Ga", "O", "O", "O", "O", "O", "O", "O", "O", "O", "O", "O", "O", "Ga", "Ga", "Ga", "Ga", "Ga", "Ga", "Ga", "Ga", "Ga", "Ga", "Ga", "Ga", "O", "O", "O", "O", "O", "O", "O", "O", "O", "O", "O", "O", "Rh", "Rh", "Rh", "Rh", "Rh", "Rh", "Rh", "Rh", "Rh", "Rh", "Rh", "Rh", "Rh", "Rh", "Rh", "Rh", "Rh", "Rh", "Rh", "Rh", "Rh", "Rh", "Rh", "Rh", "Rh", "Rh", "Rh", "Rh", "Rh", "Rh", "Rh", "Rh", "Rh", "Rh", "Rh", "Rh", "Rh", "Rh", "Rh", "Rh", "Rh", "Rh", "Rh", "Rh", "Rh", "Rh", "Rh", "Rh", "Rh", "Rh", "Rh", "Rh", "Rh", "Rh", "Rh", "Rh", "Rh", "Rh", "Rh", "Rh", "Rh", "Rh", "Rh", "Rh", "Rh", "Rh", "Rh", "Rh", "Rh", "Rh", "Rh", "Rh"], "positions_angstrom": [[-9.098, -0.172, 5.5], [-6.066, -0.172, 5.5], [-9.098, -5.966, 5.5], [-3.034, -0.172, 5.5], [-6.066, -5.966, 5.5], [-3.034, -5.966, 5.5], [-9.095, -2.681, 5.521], [-6.063, -2.681, 5.521], [-9.095, -8.475, 5.521], [-3.031, -2.681, 5.521], [-6.063, -8.475, 5.521], [-3.031, -8.475, 5.521], [-7.582, -1.424, 5.765], [-4.549, -1.424, 5.765], [-7.582, -7.218, 5.765], [-1.517, -1.424, 5.765], [-4.549, -7.218, 5.765], [-10.614, -7.218, 5.765], [-9.096, -4.329, 6.404], [-6.063, -4.329, 6.404], [-9.096, -10.123, 6.404], [-3.031, -4.329, 6.404], [-6.063, -10.123, 6.404], [-3.031, -10.123, 6.404], [-7.58, -4.338, 7.475], [-4.548, -4.338, 7.475], [-7.58, -10.132, 7.475], [-1.515, -4.338, 7.475], [-4.548, -10.132, 7.475], [-10.612, -10.132, 7.475], [-7.58, -1.391, 7.658], [-4.548, -1.391, 7.658], [-7.58, -7.186, 7.658], [-1.515, -1.391, 7.658], [-4.548, -7.186, 7.658], [-10.612, -7.186, 7.658], [-9.096, -1.428, 8.669], [-6.064, -1.428, 8.669], [-9.096, -7.222, 8.669], [-3.032, -1.428, 8.669], [-6.064, -7.222, 8.669], [-3.032, -7.222, 8.669], [-7.581, -4.239, 9.451], [-4.548, -4.239, 9.451], [-7.581, -10.033, 9.451], [-1.516, -4.239, 9.451], [-4.548, -10.033, 9.451], [-10.613, -10.033, 9.451], [-9.097, -3.031, 9.529], [-6.064, -3.031, 9.529], [-9.097, -8.825, 9.529], [-3.032, -3.031, 9.529], [-6.064, -8.825, 9.529], [-3.032, -8.825, 9.529], [-9.097, -5.636, 9.618], [-6.064, -5.636, 9.618], [-9.097, -11.43, 9.618], [-3.032, -5.636, 9.618], [-6.064, -11.43, 9.618], [-3.032, -11.43, 9.618], [-7.574, -4.462, 11.487], [-4.565, -4.458, 11.482], [-7.587, -10.251, 11.492], [-1.516, -4.476, 11.47], [-4.548, -10.26, 11.468], [-10.598, -10.26, 11.485], [-7.578, -1.272, 11.586], [-4.567, -1.266, 11.574], [-7.58, -7.07, 11.582], [-1.523, -1.27, 11.545], [-4.548, -7.057, 11.548], [-10.595, -7.073, 11.574], [-9.101, -0.066, 11.602], [-6.071, -0.052, 11.616], [-9.09, -5.855, 11.609], [-3.04, -0.061, 11.601], [-6.066, -5.852, 11.61], [-3.027, -5.861, 11.598], [-7.575, -2.88, 12.46], [-4.59, -2.873, 12.442], [-7.581, -8.67, 12.471], [-1.53, -2.878, 12.404], [-4.537, -8.667, 12.405], [-10.572, -8.676, 12.45], [-9.117, -2.927, 13.468], [-6.077, -2.87, 13.568], [-9.084, -8.735, 13.572], [-3.052, -2.911, 13.453], [-6.038, -8.662, 13.487], [-3.019, -8.678, 13.461], [-9.089, -5.787, 13.58], [-6.064, -5.712, 13.584], [-9.103, -11.55, 13.61], [-3.032, -5.755, 13.552], [-6.064, -11.531, 13.555], [-3.045, -11.529, 13.555], [-7.579, -5.771, 14.619], [-4.538, -5.72, 14.582], [-7.565, -11.564, 14.596], [-1.519, -5.823, 14.578], [-4.555, -11.551, 14.59], [-10.641, -11.58, 14.596], [-9.159, -2.908, 15.386], [-6.11, -2.857, 15.522], [-9.062, -8.691, 15.53], [-3.018, -2.88, 15.362], [-6.015, -8.643, 15.407], [-3.03, -8.67, 15.368], [-7.7, -1.561, 15.575], [-4.482, -1.549, 15.582], [-7.531, -7.378, 15.541], [-1.537, -1.612, 15.448], [-4.492, -7.292, 15.57], [-10.63, -7.421, 15.547], [-7.644, -4.176, 15.569], [-4.521, -4.139, 15.576], [-7.462, -10.011, 15.605], [-1.563, -4.238, 15.541], [-4.529, -9.915, 15.498], [-10.699, -10.031, 15.622], [-11.405, -12.929, 17.81], [-13.787, -14.192, 17.957], [-13.957, -16.759, 17.868], [-14.142, -19.343, 17.88], [-11.229, -10.351, 17.789], [-16.036, -12.957, 17.758], [-16.199, -15.564, 17.792], [-16.372, -18.133, 17.783], [-16.493, -20.697, 17.925], [-13.616, -11.646, 17.952], [-18.335, -14.225, 18.039], [-18.523, -16.806, 18.029], [-18.732, -19.392, 17.899], [-15.881, -10.396, 17.791], [-11.589, -15.516, 17.871], [-11.79, -18.074, 18.022], [-21.052, -20.642, 18.033], [-18.17, -11.644, 18.032], [-10.625, -11.687, 20.131], [-12.958, -12.958, 20.131], [-13.124, -15.53, 20.098], [-13.317, -18.102, 20.147], [-13.491, -20.696, 20.149], [-15.185, -11.7, 20.029], [-15.35, -14.282, 20.077], [-15.516, -16.86, 20.015], [-15.667, -19.425, 20.076], [-12.797, -10.402, 20.119], [-17.516, -12.97, 20.199], [-17.682, -15.552, 20.194], [-17.848, -18.133, 20.15], [-18.04, -20.704, 20.102], [-10.79, -14.265, 20.158], [-20.046, -16.844, 20.19], [-20.226, -19.414, 20.203], [-17.355, -10.404, 20.201], [-9.767, -10.44, 22.338], [-12.126, -11.728, 22.338], [-12.294, -14.303, 22.338], [-12.462, -16.878, 22.338], [-12.631, -19.453, 22.338], [-14.316, -10.44, 22.338], [-14.484, -13.015, 22.338], [-14.652, -15.59, 22.338], [-14.821, -18.166, 22.338], [-14.989, -20.741, 22.338], [-16.674, -11.728, 22.338], [-16.842, -14.303, 22.338], [-17.011, -16.878, 22.338], [-17.179, -19.453, 22.338], [-19.032, -13.015, 22.338], [-19.201, -15.59, 22.338], [-19.369, -18.166, 22.338], [-19.538, -20.741, 22.338], [-11.452, -13.015, 24.525], [-13.81, -14.303, 24.525], [-13.979, -16.878, 24.525], [-14.147, -19.453, 24.525], [-11.283, -10.44, 24.525], [-16.0, -13.015, 24.525], [-16.169, -15.59, 24.525], [-16.337, -18.166, 24.525], [-16.506, -20.741, 24.525], [-13.642, -11.728, 24.525], [-18.358, -14.303, 24.525], [-18.527, -16.878, 24.525], [-18.696, -19.453, 24.525], [-15.832, -10.44, 24.525], [-11.62, -15.59, 24.525], [-11.789, -18.166, 24.525], [-21.054, -20.741, 24.525], [-18.19, -11.728, 24.525]]}, "structure_relaxed_by_DFT": {"cell_angstrom": [[-9.097, 0.0, 0.0], [-3.032, -11.588, 0.0], [0.0, 0.0, 30.025]], "elements": ["O", "O", "O", "O", "O", "O", "O", "O", "O", "O", "O", "O", "Ga", "Ga", "Ga", "Ga", "Ga", "Ga", "Ga", "Ga", "Ga", "Ga", "Ga", "Ga", "O", "O", "O", "O", "O", "O", "O", "O", "O", "O", "O", "O", "Ga", "Ga", "Ga", "Ga", "Ga", "Ga", "Ga", "Ga", "Ga", "Ga", "Ga", "Ga", "O", "O", "O", "O", "O", "O", "O", "O", "O", "O", "O", "O", "O", "O", "O", "O", "O", "O", "O", "O", "O", "O", "O", "O", "Ga", "Ga", "Ga", "Ga", "Ga", "Ga", "Ga", "Ga", "Ga", "Ga", "Ga", "Ga", "O", "O", "O", "O", "O", "O", "O", "O", "O", "O", "O", "O", "Ga", "Ga", "Ga", "Ga", "Ga", "Ga", "Ga", "Ga", "Ga", "Ga", "Ga", "Ga", "O", "O", "O", "O", "O", "O", "O", "O", "O", "O", "O", "O", "Rh", "Rh", "Rh", "Rh", "Rh", "Rh", "Rh", "Rh", "Rh", "Rh", "Rh", "Rh", "Rh", "Rh", "Rh", "Rh", "Rh", "Rh", "Rh", "Rh", "Rh", "Rh", "Rh", "Rh", "Rh", "Rh", "Rh", "Rh", "Rh", "Rh", "Rh", "Rh", "Rh", "Rh", "Rh", "Rh", "Rh", "Rh", "Rh", "Rh", "Rh", "Rh", "Rh", "Rh", "Rh", "Rh", "Rh", "Rh", "Rh", "Rh", "Rh", "Rh", "Rh", "Rh", "Rh", "Rh", "Rh", "Rh", "Rh", "Rh", "Rh", "Rh", "Rh", "Rh", "Rh", "Rh", "Rh", "Rh", "Rh", "Rh", "Rh", "Rh"], "positions_angstrom": [[-9.098, -0.172, 5.5], [-6.066, -0.172, 5.5], [-9.098, -5.966, 5.5], [-3.034, -0.172, 5.5], [-6.066, -5.966, 5.5], [-3.034, -5.966, 5.5], [-9.095, -2.681, 5.521], [-6.063, -2.681, 5.521], [-9.095, -8.475, 5.521], [-3.031, -2.681, 5.521], [-6.063, -8.475, 5.521], [-3.031, -8.475, 5.521], [-7.582, -1.424, 5.765], [-4.549, -1.424, 5.765], [-7.582, -7.218, 5.765], [-1.517, -1.424, 5.765], [-4.549, -7.218, 5.765], [-10.614, -7.218, 5.765], [-9.096, -4.329, 6.404], [-6.063, -4.329, 6.404], [-9.096, -10.123, 6.404], [-3.031, -4.329, 6.404], [-6.063, -10.123, 6.404], [-3.031, -10.123, 6.404], [-7.58, -4.338, 7.475], [-4.548, -4.338, 7.475], [-7.58, -10.132, 7.475], [-1.515, -4.338, 7.475], [-4.548, -10.132, 7.475], [-10.612, -10.132, 7.475], [-7.58, -1.391, 7.658], [-4.548, -1.391, 7.658], [-7.58, -7.186, 7.658], [-1.515, -1.391, 7.658], [-4.548, -7.186, 7.658], [-10.612, -7.186, 7.658], [-9.096, -1.428, 8.669], [-6.064, -1.428, 8.669], [-9.096, -7.222, 8.669], [-3.032, -1.428, 8.669], [-6.064, -7.222, 8.669], [-3.032, -7.222, 8.669], [-7.581, -4.239, 9.451], [-4.548, -4.239, 9.451], [-7.581, -10.033, 9.451], [-1.516, -4.239, 9.451], [-4.548, -10.033, 9.451], [-10.613, -10.033, 9.451], [-9.097, -3.031, 9.529], [-6.064, -3.031, 9.529], [-9.097, -8.825, 9.529], [-3.032, -3.031, 9.529], [-6.064, -8.825, 9.529], [-3.032, -8.825, 9.529], [-9.097, -5.636, 9.618], [-6.064, -5.636, 9.618], [-9.097, -11.43, 9.618], [-3.032, -5.636, 9.618], [-6.064, -11.43, 9.618], [-3.032, -11.43, 9.618], [-7.574, -4.463, 11.462], [-4.562, -4.458, 11.455], [-7.587, -10.252, 11.467], [-1.518, -4.477, 11.443], [-4.548, -10.261, 11.442], [-10.601, -10.262, 11.458], [-7.574, -1.28, 11.549], [-4.563, -1.272, 11.539], [-7.582, -7.075, 11.551], [-1.521, -1.277, 11.504], [-4.549, -7.063, 11.509], [-10.6, -7.081, 11.531], [-9.098, -0.074, 11.6], [-6.068, -0.058, 11.621], [-9.094, -5.862, 11.607], [-3.037, -0.067, 11.601], [-6.065, -5.859, 11.61], [-3.028, -5.867, 11.6], [-7.568, -2.879, 12.45], [-4.584, -2.872, 12.431], [-7.586, -8.669, 12.461], [-1.528, -2.876, 12.386], [-4.541, -8.666, 12.388], [-10.579, -8.675, 12.434], [-9.116, -2.924, 13.43], [-6.069, -2.868, 13.533], [-9.093, -8.74, 13.531], [-3.045, -2.908, 13.424], [-6.039, -8.663, 13.451], [-3.025, -8.675, 13.426], [-9.104, -5.787, 13.541], [-6.057, -5.712, 13.548], [-9.099, -11.554, 13.581], [-3.032, -5.753, 13.524], [-6.057, -11.537, 13.522], [-3.044, -11.531, 13.52], [-7.584, -5.771, 14.573], [-4.538, -5.722, 14.566], [-7.557, -11.563, 14.574], [-1.524, -5.812, 14.565], [-4.55, -11.548, 14.568], [-10.642, -11.574, 14.574], [-9.142, -2.908, 15.351], [-6.103, -2.856, 15.506], [-9.07, -8.699, 15.505], [-3.013, -2.874, 15.336], [-6.031, -8.632, 15.379], [-3.036, -8.665, 15.337], [-7.7, -1.564, 15.527], [-4.469, -1.549, 15.546], [-7.551, -7.385, 15.463], [-1.523, -1.612, 15.416], [-4.497, -7.298, 15.532], [-10.637, -7.415, 15.511], [-7.638, -4.175, 15.502], [-4.51, -4.139, 15.546], [-7.458, -10.007, 15.56], [-1.557, -4.224, 15.512], [-4.534, -9.909, 15.464], [-10.706, -10.018, 15.574], [-11.417, -12.931, 17.822], [-13.806, -14.199, 17.936], [-13.963, -16.764, 17.872], [-14.14, -19.34, 17.831], [-11.245, -10.356, 17.809], [-16.045, -12.961, 17.78], [-16.209, -15.569, 17.789], [-16.381, -18.143, 17.812], [-16.513, -20.711, 17.898], [-13.643, -11.66, 17.941], [-18.346, -14.229, 18.005], [-18.533, -16.807, 17.976], [-18.721, -19.386, 17.895], [-15.882, -10.385, 17.798], [-11.609, -15.52, 17.879], [-11.788, -18.08, 17.969], [-21.061, -20.646, 17.999], [-18.182, -11.648, 17.999], [-10.612, -11.686, 20.104], [-12.953, -12.958, 20.104], [-13.121, -15.528, 20.09], [-13.304, -18.106, 20.108], [-13.477, -20.692, 20.11], [-15.17, -11.691, 20.038], [-15.341, -14.275, 20.046], [-15.505, -16.852, 20.032], [-15.659, -19.423, 20.052], [-12.79, -10.397, 20.094], [-17.511, -12.964, 20.158], [-17.681, -15.544, 20.151], [-17.845, -18.119, 20.119], [-18.03, -20.696, 20.078], [-10.783, -14.267, 20.127], [-20.042, -16.844, 20.153], [-20.218, -19.413, 20.166], [-17.349, -10.399, 20.158], [-9.764, -10.437, 22.306], [-12.122, -11.725, 22.306], [-12.291, -14.3, 22.306], [-12.459, -16.875, 22.306], [-12.628, -19.45, 22.306], [-14.312, -10.437, 22.306], [-14.481, -13.012, 22.306], [-14.649, -15.588, 22.306], [-14.818, -18.163, 22.306], [-14.986, -20.738, 22.306], [-16.671, -11.725, 22.306], [-16.839, -14.3, 22.306], [-17.008, -16.875, 22.306], [-17.176, -19.45, 22.306], [-19.029, -13.012, 22.306], [-19.198, -15.588, 22.306], [-19.366, -18.163, 22.306], [-19.535, -20.738, 22.306], [-11.449, -13.012, 24.493], [-13.807, -14.3, 24.493], [-13.976, -16.875, 24.493], [-14.144, -19.45, 24.493], [-11.28, -10.437, 24.493], [-15.997, -13.012, 24.493], [-16.166, -15.588, 24.493], [-16.334, -18.163, 24.493], [-16.502, -20.738, 24.493], [-13.639, -11.725, 24.493], [-18.355, -14.3, 24.493], [-18.524, -16.875, 24.493], [-18.692, -19.45, 24.493], [-15.829, -10.437, 24.493], [-11.617, -15.588, 24.493], [-11.786, -18.163, 24.493], [-21.051, -20.738, 24.493], [-18.187, -11.725, 24.493]]}, "run_times": ["search of a film's placings with PET-MAD (192 atoms): 146 s on 16 vCPUs (AMD EPYC).", "r²SCAN+rVV10 relaxation of a slab, 5 runs (72 to 192 atoms): 40 to 807 s each on 16 vCPUs (AMD EPYC).", "r²SCAN+rVV10 levels of a slab (192 atoms): 134 s on 16 vCPUs (AMD EPYC)."]}